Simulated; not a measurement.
{"formula": "Ba2(H2PO3)2(C2O4)", "space_group": "C2/c", "property": "electronic permittivity and Born charges", "method": {"name": "HSE06 perturbation theory, with the ions held, on the structure from r²SCAN+rVV10", "program": "dft", "known_error": "In our tests of HSE06 on 19 crystals without moments, the electronic permittivity was typically 2% from the measured one, and at worst 35% too low, but no tested crystal was molecular or hydrogen-bonded."}, "notes": ["The indices and the reflectance, at normal incidence, hold well below the gap and above the vibrations, and the polarisability is by Clausius and Mossotti's relation. A single permittivity is a mean over directions, and the single index and the reflectance follow from the mean electronic permittivity. The principal indices are listed lowest first, and the birefringence is their spread.", "Tensors have x along a and y in the plane of a and b, and a Born tensor is that of the atom at its site's listed position, with a row for each direction of the field. An element's sites are numbered in the structure's order.", "The structure's stability wasn't tested in HSE06.", "The remaining notes are on the crystal's structure and ground state.", "The gap in r²SCAN+rVV10 is typically 20 to 30% too narrow, by our tests."], "values": {"electronic_permittivity": 2.64, "refractive_index": 1.63, "principal_refractive_indices": [1.566, 1.647, 1.661], "birefringence": 0.095, "reflectance_below_the_gap": 0.057, "electronic_polarisability_Å3_per_formula_unit": 20.6, "electronic_permittivity_tensor": [[2.75, 0, -0.02], [0, 2.45, 0], [-0.02, 0, 2.73]], "born_charges_e": [{"site": "Ba", "mean": 2.78, "tensor": [[2.72, -0.1, 0.11], [-0.17, 2.76, -0.03], [0.04, -0.03, 2.84]]}, {"site": "H1", "mean": -0.21, "tensor": [[-0.19, -0.02, -0.01], [-0.04, -0.2, -0.05], [-0.02, -0.04, -0.25]]}, {"site": "H2", "mean": 0.78, "tensor": [[0.55, 0.25, -0.59], [0.18, 0.62, -0.5], [-0.32, -0.41, 1.17]]}, {"site": "C", "mean": 1.63, "tensor": [[2.8, 0.68, 0.33], [0.68, 0.63, 0.18], [0.31, 0.21, 1.46]]}, {"site": "P", "mean": 2.85, "tensor": [[2.87, 0.52, -0.45], [0.36, 2.55, 0.29], [-0.56, 0.03, 3.14]]}, {"site": "O1", "mean": -1.48, "tensor": [[-1.32, -0.69, 0.24], [-0.54, -1.82, 0.19], [0.12, 0.29, -1.31]]}, {"site": "O2", "mean": -1.59, "tensor": [[-2.43, 0.28, 0.52], [0.32, -1.02, 0.09], [0.11, 0.11, -1.31]]}, {"site": "O3", "mean": -1.43, "tensor": [[-1.75, -0.46, -0.76], [-0.33, -0.8, -0.26], [-0.34, -0.25, -1.74]]}, {"site": "O4", "mean": -1.65, "tensor": [[-1.15, -0.05, -0.08], [0.03, -1.4, -0.29], [-0.1, -0.14, -2.39]]}, {"site": "O5", "mean": -1.68, "tensor": [[-2.09, -0.02, 0.69], [-0.05, -1.33, -0.09], [0.75, -0.07, -1.62]]}]}, "structure": {"cell": {"a": 12.338, "b": 7.861, "c": 11.084, "beta": 114.8}, "sites": [["Ba", "8f", 0.21, 0.2086, 0.1832], ["H", "8f", 0.0103, 0.4808, 0.8785], ["H", "8f", 0.0658, 0.1764, 0.5099], ["C", "8f", 0.0109, 0.1406, 0.8241], ["P", "8f", 0.111, 0.4158, 0.4387], ["O", "8f", 0.0509, 0.2319, 0.4224], ["O", "8f", 0.0787, 0.107, 0.6519], ["O", "8f", 0.1123, 0.1818, 0.9072], ["O", "8f", 0.1747, 0.4619, 0.5835], ["O", "8f", 0.1811, 0.4237, 0.3556]], "relaxed_in": "r²SCAN+rVV10", "starting_structure": "a measured one from the Crystallography Open Database"}, "ground_state": {"method": "r²SCAN+rVV10", "program": "dft", "energy_above_hull_meV_per_atom": 148, "magnetic_order": "none"}, "run_times": {"this_property": ["HSE06 single point (40 atoms, 9 k-points): 13 s on 16 vCPUs (AMD EPYC).", "HSE06 DFPT permittivity and Born charges with their ground state (40 atoms, 9 k-points, further k-points of its own for the field's response): 2.0 min on 32 vCPUs (AMD EPYC).", "Together these used 69 vCPU-minutes."]}}